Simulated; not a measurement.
{"material": "amorphous ZrO₂ on In₂AsP", "family": "amorphous insulators on silicon, germanium and other cubic channels", "design": {"channel": "In2AsP", "host": "Zr", "guest": null, "share": 0.4, "nitrogen": 0}, "what": "one periodic stack of amorphous ZrO₂ and In₂AsP(001), with two interfaces", "formula": "In48Zr48As20O108P20", "method": "A stack is periodic, with two abrupt interfaces on In₂AsP(001), and has no native oxide, interlayer, hydrogen or fixed charge. Both of the channel's faces end in In. The insulator has just enough extra anions to take the electrons of the faces' cut bonds. The channel is an unstrained, ordered cell of eight atoms, and not a random alloy. The insulator was melted and quenched between the faces by the learned potential PET-MAD, with every mass set to 25 u, under restraints that keep the channel whole, its back bonds free of anions, the anions apart and the film unpolarised. Then r²SCAN relaxed it for up to about eight steps at one k-point, with the channel's inner planes held, and lined up the two sides by the potentials at their atoms. The insulator's edges are medians over 6 cells of the glass alone, which PET-MAD quenched and r²SCAN relaxed. They are from PBE0 with 1/ε∞ of exact exchange, in one snapshot of PET-MAD's zero-point and 300 K vibrations. The channel's edges are HSE06's at r²SCAN's lattice, with the valence edge raised as spin–orbit coupling raises r²SCAN's. The code is our DFT code, but for the channel's lattice and spin–orbit shift and the glass's ε∞, which are VASP's.", "check_against_measurements": {"summary": "This method failed its check, against internal photoemission from one group on 12 channels and photoemission from seven groups on silicon. Between channels, a change in the insulator's conduction edge over the channel's valence edge was 0.68 eV off (root mean square), where 0.5 was allowed and predicting no change gives 0.70. A change of insulator was 0.69 eV off for electrons, against 0.64, and 0.87 for holes, against 0.92. Without silica, both were about twice as far off as predicting no change. Against internal photoemission, the conduction edges of insulators other than silica lay 0.5 eV too low on silicon, on average, and 0.5 eV too high on germanium. Barriers for holes were 0.7 eV too high on average, and Al₂O₃'s and HfO₂'s on silicon 0.9 to 2.3 eV too high. Nine of the alloy channels weren't compared, SiGe among them. The channel's gap, which the barrier for electrons subtracts, is unchecked, as are the density, the permittivity and the bonds.", "properties": {}}, "caveats": ["The potential feels no long-range field, and it sets where the ions near the interface end up, and so the interface's dipole. Melting eight pairs again in r²SCAN moved their mean barriers by up to 0.7 eV, and the standard errors leave that out.", "A stack has a gap if r²SCAN gives it over 0.3 eV at its one k-point. The others are averaged in, and the mean is unsound if they are the majority.", "By our own rule, a cell is partly crystallised if its cations' strongest Bragg peak is over half a perfect crystal's. Glassy ones have 0.15 to 0.4 of it, and some lie between.", "The hybrid's gaps of these glasses can miss those of real films by about 2 eV either way. Silica's is 9.9 eV against a measured 8.9 (Afanas'ev and Stesmans, 2000)."], "this_stack": {"electron_barrier_ev": 2.564, "hole_barrier_ev": 2.14, "r2scan_gap_at_one_k_point_ev": 1.452}, "mean_of_all_stacks": {"electron_barrier_ev": 2.43, "hole_barrier_ev": 2.275, "percent_with_a_gap": 100.0}, "partly_crystallised": false, "strongest_bragg_peak_of_the_cations": 0.264, "mean_atom_of_the_channel_faces": {"bonds_to_insulator_anions": 2.312, "bonds_to_insulator_cations": 0.062, "bonds_along_the_face": 0.0, "share_with_under_four_bonds": 0.0}, "largest_force_left_ev_angstrom": 0.119, "quench_ps": 13.8, "structure_from_learned_potential": {"lattice_angstrom": [[12.012, 0.0, 0.0], [0.0, 12.012, 0.0], [0.0, 0.0, 31.866]], "sites_fractional": [["In", 0.0324, 0.0244, 0.4589], ["In", 0.2362, 0.2427, 0.4652], ["In", 0.0173, 0.5033, 0.4802], ["In", 0.2403, 0.7606, 0.4549], ["In", 0.525, 0.0516, 0.4815], ["In", 0.7903, 0.2839, 0.4744], ["In", 0.5304, 0.519, 0.4793], ["In", 0.7379, 0.7584, 0.4629], ["P", 0.1187, 0.3776, 0.4234], ["As", 0.3845, 0.1251, 0.4245], ["P", 0.1253, 0.8854, 0.4113], ["As", 0.3912, 0.6245, 0.4264], ["P", 0.6369, 0.3807, 0.4296], ["As", 0.8737, 0.1326, 0.4242], ["P", 0.6141, 0.8934, 0.4263], ["As", 0.8838, 0.6264, 0.4268], ["In", 0.0054, 0.2542, 0.3755], ["In", 0.2584, 0.0089, 0.3731], ["In", 0.999, 0.7446, 0.3747], ["In", 0.2499, 0.5003, 0.3793], ["In", 0.5136, 0.2582, 0.3788], ["In", 0.7451, 0.0005, 0.377], ["In", 0.5087, 0.7549, 0.3772], ["In", 0.751, 0.5062, 0.3785], ["P", 0.125, 0.125, 0.3298], ["As", 0.375, 0.375, 0.3298], ["P", 0.125, 0.625, 0.3298], ["As", 0.375, 0.875, 0.3298], ["P", 0.625, 0.125, 0.3298], ["As", 0.875, 0.375, 0.3298], ["P", 0.625, 0.625, 0.3298], ["As", 0.875, 0.875, 0.3298], ["In", 0.004, 0.0, 0.2827], ["In", 0.246, 0.25, 0.2827], ["In", 0.004, 0.5, 0.2827], ["In", 0.246, 0.75, 0.2827], ["In", 0.504, 0.0, 0.2827], ["In", 0.746, 0.25, 0.2827], ["In", 0.504, 0.5, 0.2827], ["In", 0.746, 0.75, 0.2827], ["P", 0.125, 0.375, 0.2356], ["As", 0.375, 0.125, 0.2356], ["P", 0.125, 0.875, 0.2356], ["As", 0.375, 0.625, 0.2356], ["P", 0.625, 0.375, 0.2356], ["As", 0.875, 0.125, 0.2356], ["P", 0.625, 0.875, 0.2356], ["As", 0.875, 0.625, 0.2356], ["In", 0.004, 0.25, 0.1885], ["In", 0.246, 0.0, 0.1885], ["In", 0.004, 0.75, 0.1885], ["In", 0.246, 0.5, 0.1885], ["In", 0.504, 0.25, 0.1885], ["In", 0.746, 0.0, 0.1885], ["In", 0.504, 0.75, 0.1885], ["In", 0.746, 0.5, 0.1885], ["P", 0.125, 0.125, 0.1414], ["As", 0.375, 0.375, 0.1414], ["P", 0.125, 0.625, 0.1414], ["As", 0.375, 0.875, 0.1414], ["P", 0.625, 0.125, 0.1414], ["As", 0.875, 0.375, 0.1414], ["P", 0.625, 0.625, 0.1414], ["As", 0.875, 0.875, 0.1414], ["In", 0.9982, 0.0103, 0.0957], ["In", 0.2441, 0.2482, 0.0909], ["In", 0.0015, 0.4999, 0.0933], ["In", 0.2507, 0.7499, 0.0948], ["In", 0.5033, 0.003, 0.0895], ["In", 0.7507, 0.2422, 0.0935], ["In", 0.5108, 0.4955, 0.0942], ["In", 0.743, 0.7461, 0.0908], ["P", 0.1131, 0.3703, 0.0414], ["As", 0.3679, 0.1231, 0.0392], ["P", 0.1279, 0.8866, 0.0553], ["As", 0.3965, 0.635, 0.0482], ["P", 0.6243, 0.362, 0.0476], ["As", 0.8927, 0.1397, 0.0427], ["P", 0.632, 0.8765, 0.0365], ["As", 0.869, 0.6132, 0.0427], ["In", 0.0168, 0.2523, 0.9754], ["In", 0.2342, 0.9826, 0.9947], ["In", 0.998, 0.7693, 0.0119], ["In", 0.2269, 0.5321, 0.0162], ["In", 0.4888, 0.2657, 0.9952], ["In", 0.7905, 0.9865, 0.9988], ["In", 0.4993, 0.7637, 0.9872], ["In", 0.7701, 0.4469, 0.9983], ["Zr", 0.1091, 0.9944, 0.6525], ["O", 0.8223, 0.2055, 0.7829], ["Zr", 0.5851, 0.4681, 0.6057], ["Zr", 0.4953, 0.5933, 0.7528], ["O", 0.5905, 0.1853, 0.9509], ["Zr", 0.3931, 0.0044, 0.8042], ["O", 0.4983, 0.1841, 0.5267], ["O", 0.0683, 0.9479, 0.5913], ["O", 0.5928, 0.6337, 0.6899], ["Zr", 0.5556, 0.0462, 0.7171], ["O", 0.5183, 0.7054, 0.9248], ["Zr", 0.7113, 0.1127, 0.8159], ["Zr", 0.4805, 0.2021, 0.8924], ["O", 0.354, 0.165, 0.9314], ["Zr", 0.7409, 0.2009, 0.9224], ["O", 0.5832, 0.0263, 0.7849], ["O", 0.29, 0.2894, 0.7205], ["O", 0.167, 0.1493, 0.666], ["O", 0.6703, 0.5251, 0.8655], ["O", 0.5464, 0.3022, 0.5948], ["O", 0.1693, 0.5894, 0.6043], ["O", 0.1931, 0.1036, 0.7609], ["O", 0.0018, 0.1819, 0.9093], ["Zr", 0.2616, 0.4586, 0.7099], ["O", 0.305, 0.005, 0.5802], ["Zr", 0.1211, 0.9403, 0.7632], ["O", 0.3689, 0.7852, 0.6394], ["O", 0.7481, 0.2002, 0.6209], ["Zr", 0.6627, 0.7922, 0.6875], ["O", 0.0526, 0.9544, 0.7066], ["Zr", 0.0064, 0.6506, 0.6135], ["O", 0.2334, 0.4722, 0.7737], ["O", 0.7111, 0.0911, 0.6913], ["O", 0.667, 0.5365, 0.9605], ["O", 0.3747, 0.6314, 0.8032], ["Zr", 0.201, 0.1676, 0.9034], ["O", 0.8104, 0.4489, 0.8082], ["O", 0.28, 0.3321, 0.5826], ["Zr", 0.181, 0.9679, 0.5418], ["O", 0.9547, 0.4961, 0.6104], ["Zr", 0.0336, 0.2589, 0.6667], ["O", 0.0588, 0.7429, 0.5621], ["O", 0.2253, 0.8089, 0.7405], ["O", 0.1386, 0.6364, 0.4799], ["O", 0.0591, 0.2922, 0.7305], ["O", 0.9269, 0.8944, 0.9745], ["Zr", 0.8023, 0.0498, 0.6405], ["O", 0.9088, 0.6668, 0.842], ["Zr", 0.5632, 0.4991, 0.9176], ["Zr", 0.7067, 0.272, 0.6825], ["Zr", 0.2915, 0.4266, 0.9202], ["O", 0.4294, 0.5502, 0.8784], ["Zr", 0.1461, 0.4175, 0.5972], ["O", 0.3464, 0.3498, 0.4918], ["O", 0.8056, 0.6937, 0.6951], ["O", 0.9983, 0.7855, 0.7645], ["O", 0.3339, 0.3049, 0.7987], ["O", 0.0168, 0.3009, 0.6008], ["O", 0.0103, 0.9685, 0.8057], ["O", 0.1656, 0.0947, 0.4964], ["O", 0.5114, 0.4616, 0.5399], ["O", 0.3942, 0.1105, 0.851], ["O", 0.8251, 0.0621, 0.938], ["O", 0.6059, 0.7098, 0.8316], ["Zr", 0.8877, 0.3943, 0.5627], ["Zr", 0.6289, 0.8519, 0.7928], ["Zr", 0.7329, 0.5357, 0.7071], ["O", 0.5056, 0.848, 0.5801], ["Zr", 0.1705, 0.2703, 0.7817], ["Zr", 0.1604, 0.8561, 0.8664], ["O", 0.8057, 0.2642, 0.8643], ["O", 0.6128, 0.6443, 0.5892], ["O", 0.5982, 0.2499, 0.8039], ["O", 0.3428, 0.8412, 0.9776], ["Zr", 0.9289, 0.8651, 0.5589], ["O", 0.2117, 0.496, 0.8656], ["O", 0.7613, 0.2578, 0.538], ["O", 0.8246, 0.9872, 0.5797], ["O", 0.4769, 0.8742, 0.8296], ["Zr", 0.0589, 0.5915, 0.8644], ["O", 0.1219, 0.098, 0.9637], ["Zr", 0.3053, 0.1149, 0.7071], ["O", 0.5177, 0.8977, 0.6768], ["O", 0.9867, 0.4507, 0.8866], ["O", 0.9318, 0.3553, 0.5012], ["O", 0.5097, 0.7669, 0.7473], ["O", 0.767, 0.9496, 0.8226], ["O", 0.4448, 0.4005, 0.9535], ["Zr", 0.1865, 0.6458, 0.5413], ["Zr", 0.6807, 0.3713, 0.8355], ["O", 0.4369, 0.4482, 0.7223], ["O", 0.1171, 0.4816, 0.5374], ["O", 0.4246, 0.1393, 0.7559], ["O", 0.1537, 0.3999, 0.6626], ["O", 0.7706, 0.8095, 0.5279], ["O", 0.8782, 0.2818, 0.6907], ["Zr", 0.372, 0.8107, 0.7053], ["O", 0.6455, 0.0214, 0.5254], ["O", 0.2439, 0.9205, 0.8147], ["Zr", 0.9703, 0.6745, 0.7197], ["Zr", 0.9803, 0.3042, 0.8628], ["O", 0.6768, 0.9032, 0.7323], ["O", 0.1373, 0.7082, 0.8236], ["O", 0.587, 0.0391, 0.604], ["Zr", 0.4561, 0.7195, 0.8654], ["O", 0.9802, 0.8791, 0.8789], ["Zr", 0.3505, 0.4591, 0.8272], ["O", 0.3041, 0.781, 0.8874], ["O", 0.838, 0.3137, 0.9608], ["O", 0.2723, 0.9567, 0.6692], ["Zr", 0.894, 0.344, 0.7553], ["Zr", 0.0009, 0.9912, 0.9268], ["O", 0.7774, 0.7602, 0.7875], ["Zr", 0.6611, 0.9046, 0.5733], ["O", 0.6398, 0.1238, 0.8741], ["O", 0.1699, 0.3212, 0.9362], ["O", 0.3773, 0.3376, 0.8759], ["O", 0.122, 0.5907, 0.725], ["O", 0.1395, 0.881, 0.9441], ["O", 0.1484, 0.018, 0.8849], ["O", 0.8603, 0.7249, 0.5915], ["O", 0.8945, 0.552, 0.5298], ["O", 0.5102, 0.4482, 0.7994], ["O", 0.3505, 0.6531, 0.547], ["Zr", 0.4731, 0.3046, 0.7591], ["Zr", 0.2183, 0.6614, 0.7701], ["O", 0.7387, 0.4675, 0.5733], ["O", 0.2815, 0.5689, 0.9524], ["Zr", 0.9065, 0.8424, 0.8187], ["O", 0.3875, 0.9583, 0.7383], ["O", 0.7219, 0.8822, 0.6374], ["O", 0.4381, 0.094, 0.6683], ["O", 0.2367, 0.833, 0.515], ["O", 0.8973, 0.5176, 0.7292], ["O", 0.9603, 0.0942, 0.6496], ["O", 0.0073, 0.9268, 0.5105], ["O", 0.6817, 0.4304, 0.6567], ["O", 0.6654, 0.5781, 0.7635], ["O", 0.103, 0.6972, 0.9053], ["Zr", 0.6362, 0.1761, 0.5683], ["Zr", 0.7576, 0.6301, 0.5518], ["Zr", 0.754, 0.6127, 0.8196], ["O", 0.4406, 0.5321, 0.6225], ["O", 0.1457, 0.2372, 0.847], ["Zr", 0.4412, 0.6834, 0.5965], ["O", 0.0231, 0.7341, 0.6654], ["O", 0.5654, 0.2301, 0.7117], ["O", 0.6059, 0.3395, 0.8937], ["O", 0.7276, 0.3759, 0.7334], ["Zr", 0.4218, 0.9608, 0.6241], ["O", 0.6605, 0.6287, 0.497], ["Zr", 0.231, 0.7352, 0.9484], ["O", 0.3421, 0.6351, 0.7186], ["O", 0.1343, 0.6719, 0.9956], ["O", 0.0166, 0.3488, 0.8027], ["Zr", 0.413, 0.3256, 0.5468]]}, "structure_after_r2scan": {"lattice_angstrom": [[12.012, 0.0, 0.0], [0.0, 12.012, 0.0], [0.0, 0.0, 31.866]], "sites_fractional": [["In", 0.0223, 0.0185, 0.4606], ["In", 0.2259, 0.2378, 0.4654], ["In", 0.004, 0.4992, 0.4834], ["In", 0.2307, 0.7562, 0.459], ["In", 0.5132, 0.0463, 0.4823], ["In", 0.7787, 0.2768, 0.4765], ["In", 0.5187, 0.5136, 0.4806], ["In", 0.7272, 0.7553, 0.4657], ["P", 0.1102, 0.3771, 0.4248], ["As", 0.3769, 0.1226, 0.4248], ["P", 0.1204, 0.882, 0.4134], ["As", 0.3833, 0.624, 0.4283], ["P", 0.6301, 0.3786, 0.4305], ["As", 0.8675, 0.1303, 0.4249], ["P", 0.6085, 0.8921, 0.4271], ["As", 0.877, 0.6267, 0.4292], ["In", 0.0019, 0.2509, 0.3763], ["In", 0.2533, 0.0041, 0.3738], ["In", 0.9952, 0.7411, 0.3757], ["In", 0.2456, 0.4971, 0.3804], ["In", 0.5095, 0.2548, 0.3793], ["In", 0.7418, 0.997, 0.3773], ["In", 0.5039, 0.7513, 0.378], ["In", 0.7485, 0.5037, 0.3797], ["P", 0.125, 0.125, 0.3298], ["As", 0.375, 0.375, 0.3298], ["P", 0.125, 0.625, 0.3298], ["As", 0.375, 0.875, 0.3298], ["P", 0.625, 0.125, 0.3298], ["As", 0.875, 0.375, 0.3298], ["P", 0.625, 0.625, 0.3298], ["As", 0.875, 0.875, 0.3298], ["In", 0.004, 0.0, 0.2827], ["In", 0.246, 0.25, 0.2827], ["In", 0.004, 0.5, 0.2827], ["In", 0.246, 0.75, 0.2827], ["In", 0.504, 0.0, 0.2827], ["In", 0.746, 0.25, 0.2827], ["In", 0.504, 0.5, 0.2827], ["In", 0.746, 0.75, 0.2827], ["P", 0.125, 0.375, 0.2356], ["As", 0.375, 0.125, 0.2356], ["P", 0.125, 0.875, 0.2356], ["As", 0.375, 0.625, 0.2356], ["P", 0.625, 0.375, 0.2356], ["As", 0.875, 0.125, 0.2356], ["P", 0.625, 0.875, 0.2356], ["As", 0.875, 0.625, 0.2356], ["In", 0.004, 0.25, 0.1885], ["In", 0.246, 0.0, 0.1885], ["In", 0.004, 0.75, 0.1885], ["In", 0.246, 0.5, 0.1885], ["In", 0.504, 0.25, 0.1885], ["In", 0.746, 0.0, 0.1885], ["In", 0.504, 0.75, 0.1885], ["In", 0.746, 0.5, 0.1885], ["P", 0.125, 0.125, 0.1414], ["As", 0.375, 0.375, 0.1414], ["P", 0.125, 0.625, 0.1414], ["As", 0.375, 0.875, 0.1414], ["P", 0.625, 0.125, 0.1414], ["As", 0.875, 0.375, 0.1414], ["P", 0.625, 0.625, 0.1414], ["As", 0.875, 0.875, 0.1414], ["In", 0.9958, 0.0134, 0.0955], ["In", 0.246, 0.2461, 0.0927], ["In", 0.9988, 0.5012, 0.0932], ["In", 0.2494, 0.7502, 0.0953], ["In", 0.5047, 0.0004, 0.0903], ["In", 0.7482, 0.2453, 0.0928], ["In", 0.5119, 0.4934, 0.0949], ["In", 0.7422, 0.7459, 0.091], ["P", 0.1163, 0.3674, 0.0442], ["As", 0.3634, 0.115, 0.0423], ["P", 0.1233, 0.8842, 0.0572], ["As", 0.399, 0.6362, 0.0506], ["P", 0.6094, 0.353, 0.0483], ["As", 0.8907, 0.1416, 0.042], ["P", 0.6265, 0.8715, 0.0372], ["As", 0.8625, 0.6103, 0.0426], ["In", 0.0401, 0.238, 0.9806], ["In", 0.234, 0.9739, 0.9972], ["In", 0.9942, 0.7663, 0.0134], ["In", 0.2316, 0.5292, 0.0207], ["In", 0.4708, 0.2522, 0.993], ["In", 0.7844, 0.9827, 0.0014], ["In", 0.4943, 0.752, 0.9866], ["In", 0.7471, 0.4503, 0.0007], ["Zr", 0.0884, 0.991, 0.6546], ["O", 0.7758, 0.2189, 0.7922], ["Zr", 0.5665, 0.4608, 0.6067], ["Zr", 0.4681, 0.5843, 0.7563], ["O", 0.5818, 0.1757, 0.9523], ["Zr", 0.3657, 0.997, 0.8078], ["O", 0.4841, 0.1779, 0.5275], ["O", 0.0476, 0.944, 0.5941], ["O", 0.5688, 0.63, 0.6905], ["Zr", 0.5309, 0.0393, 0.7208], ["O", 0.5028, 0.695, 0.9244], ["Zr", 0.6809, 0.0986, 0.8179], ["Zr", 0.4787, 0.197, 0.8927], ["O", 0.3626, 0.1604, 0.9367], ["Zr", 0.7361, 0.2001, 0.9284], ["O", 0.5537, 0.0167, 0.7886], ["O", 0.2636, 0.2823, 0.7256], ["O", 0.1434, 0.1459, 0.6706], ["O", 0.6596, 0.5106, 0.8671], ["O", 0.5278, 0.2954, 0.5954], ["O", 0.1493, 0.5828, 0.6068], ["O", 0.1649, 0.097, 0.7634], ["O", 0.9862, 0.1757, 0.9178], ["Zr", 0.235, 0.4518, 0.7138], ["O", 0.2816, 0.9998, 0.5854], ["Zr", 0.0917, 0.9332, 0.7654], ["O", 0.3463, 0.7775, 0.6437], ["O", 0.7269, 0.1941, 0.6245], ["Zr", 0.6392, 0.7872, 0.6903], ["O", 0.0309, 0.9412, 0.7077], ["Zr", 0.985, 0.6408, 0.6153], ["O", 0.2083, 0.4668, 0.7784], ["O", 0.6876, 0.0834, 0.6947], ["O", 0.6443, 0.5453, 0.9643], ["O", 0.3485, 0.6268, 0.8077], ["Zr", 0.2173, 0.1567, 0.901], ["O", 0.7954, 0.4468, 0.8084], ["O", 0.2641, 0.3238, 0.5829], ["Zr", 0.1618, 0.9659, 0.5445], ["O", 0.9322, 0.4875, 0.6147], ["Zr", 0.0111, 0.2565, 0.6697], ["O", 0.0379, 0.7378, 0.5648], ["O", 0.2018, 0.8022, 0.7446], ["O", 0.1286, 0.6307, 0.4831], ["O", 0.0377, 0.3015, 0.7328], ["O", 0.9231, 0.894, 0.9784], ["Zr", 0.7816, 0.0446, 0.6442], ["O", 0.8862, 0.6611, 0.8467], ["Zr", 0.5515, 0.495, 0.9189], ["Zr", 0.6838, 0.2649, 0.6868], ["Zr", 0.2815, 0.4225, 0.9231], ["O", 0.4113, 0.5373, 0.8818], ["Zr", 0.1322, 0.4093, 0.599], ["O", 0.3353, 0.3467, 0.4917], ["O", 0.7806, 0.6891, 0.6994], ["O", 0.981, 0.774, 0.7693], ["O", 0.3092, 0.2977, 0.8028], ["O", 0.0009, 0.2954, 0.6035], ["O", 0.9713, 0.9682, 0.8036], ["O", 0.1538, 0.0914, 0.4987], ["O", 0.4961, 0.4556, 0.5409], ["O", 0.3586, 0.101, 0.8582], ["O", 0.8152, 0.0545, 0.9416], ["O", 0.5823, 0.6976, 0.8334], ["Zr", 0.8708, 0.3879, 0.5649], ["Zr", 0.6038, 0.8404, 0.7953], ["Zr", 0.7054, 0.5309, 0.7088], ["O", 0.4865, 0.8426, 0.5857], ["Zr", 0.1467, 0.2622, 0.784], ["Zr", 0.1436, 0.8485, 0.8713], ["O", 0.8032, 0.2668, 0.8727], ["O", 0.5941, 0.6372, 0.5912], ["O", 0.5606, 0.2447, 0.8153], ["O", 0.337, 0.8329, 0.9793], ["Zr", 0.9106, 0.86, 0.5613], ["O", 0.1926, 0.4904, 0.871], ["O", 0.7459, 0.2519, 0.5403], ["O", 0.8045, 0.9797, 0.5842], ["O", 0.4518, 0.8661, 0.8325], ["Zr", 0.0366, 0.5877, 0.8702], ["O", 0.1274, 0.087, 0.9658], ["Zr", 0.2819, 0.1094, 0.7107], ["O", 0.493, 0.8928, 0.6808], ["O", 0.9739, 0.4445, 0.8924], ["O", 0.9175, 0.3512, 0.5036], ["O", 0.4849, 0.759, 0.7507], ["O", 0.7391, 0.9387, 0.8263], ["O", 0.4352, 0.3972, 0.9556], ["Zr", 0.1696, 0.6434, 0.5448], ["Zr", 0.6811, 0.3509, 0.8391], ["O", 0.4104, 0.4396, 0.7246], ["O", 0.1002, 0.4764, 0.5404], ["O", 0.3974, 0.1329, 0.7607], ["O", 0.1376, 0.3934, 0.6644], ["O", 0.7526, 0.8053, 0.5306], ["O", 0.8545, 0.2706, 0.6961], ["Zr", 0.3467, 0.8038, 0.7089], ["O", 0.6276, 0.0149, 0.5289], ["O", 0.2159, 0.916, 0.8175], ["Zr", 0.9458, 0.6672, 0.7226], ["Zr", 0.9769, 0.2948, 0.8707], ["O", 0.6525, 0.8969, 0.7363], ["O", 0.1175, 0.7016, 0.8297], ["O", 0.5668, 0.0345, 0.6072], ["Zr", 0.4333, 0.7089, 0.8661], ["O", 0.9684, 0.8786, 0.8809], ["Zr", 0.3254, 0.451, 0.8306], ["O", 0.2864, 0.7708, 0.8909], ["O", 0.8021, 0.3141, 0.9657], ["O", 0.2511, 0.9524, 0.6732], ["Zr", 0.8714, 0.3455, 0.7586], ["Zr", 0.9934, 0.9917, 0.9302], ["O", 0.7564, 0.7529, 0.7905], ["Zr", 0.6413, 0.8991, 0.5767], ["O", 0.6303, 0.1152, 0.8766], ["O", 0.1702, 0.3048, 0.9382], ["O", 0.357, 0.3245, 0.8794], ["O", 0.0959, 0.5823, 0.7294], ["O", 0.129, 0.8728, 0.9461], ["O", 0.139, 0.014, 0.8881], ["O", 0.8395, 0.7197, 0.5944], ["O", 0.8798, 0.5472, 0.5339], ["O", 0.4785, 0.4467, 0.8004], ["O", 0.3332, 0.6507, 0.5511], ["Zr", 0.4479, 0.2992, 0.7639], ["Zr", 0.191, 0.6554, 0.7741], ["O", 0.7222, 0.4615, 0.5761], ["O", 0.2741, 0.5631, 0.9568], ["Zr", 0.8827, 0.8367, 0.8224], ["O", 0.3632, 0.9518, 0.7427], ["O", 0.699, 0.8772, 0.6412], ["O", 0.4165, 0.0908, 0.6727], ["O", 0.2182, 0.829, 0.5192], ["O", 0.8732, 0.5103, 0.7308], ["O", 0.9398, 0.0908, 0.6536], ["O", 0.9903, 0.9261, 0.5135], ["O", 0.6556, 0.4212, 0.6596], ["O", 0.6398, 0.5723, 0.7652], ["O", 0.0835, 0.6875, 0.9127], ["Zr", 0.6199, 0.1695, 0.5705], ["Zr", 0.7398, 0.624, 0.5543], ["Zr", 0.7333, 0.6035, 0.8214], ["O", 0.4219, 0.5235, 0.6241], ["O", 0.1352, 0.231, 0.8507], ["Zr", 0.4232, 0.6774, 0.6009], ["O", 0.9988, 0.7212, 0.668], ["O", 0.5473, 0.2203, 0.7196], ["O", 0.5955, 0.3322, 0.897], ["O", 0.7029, 0.3729, 0.7361], ["Zr", 0.4008, 0.9556, 0.6282], ["O", 0.6487, 0.6239, 0.4986], ["Zr", 0.2207, 0.7279, 0.9518], ["O", 0.3155, 0.628, 0.7231], ["O", 0.134, 0.6687, 0.0026], ["O", 0.9892, 0.3238, 0.8075], ["Zr", 0.398, 0.3186, 0.5469]]}, "definitions": "The barrier for holes is the channel's valence edge less the insulator's, and that for electrons is the insulator's conduction edge less the channel's. By our own rule, the glass's valence edge passes over one filled level for every 20 anions, which in oxides usually puts it 0.2 to 0.7 eV under the highest, and with nitrogen can put it further. Its conduction edge passes over up to as many empty levels that are spread over fewer than ten atoms.", "run_times": ["r²SCAN and HSE06 on the channel's crystal in our DFT code (8 atoms): 118 s on 16 vCPUs (AMD EPYC).", "melt, quench and vibrations of the glass with PET-MAD, 6 runs (99 atoms): 888 to 1,535 s each on 4 vCPUs (AMD EPYC, Intel Xeon).", "r²SCAN relaxation of the glass in our DFT code, 6 runs (99 atoms): 70 to 394 s each on 16 vCPUs (AMD EPYC, Intel Xeon).", "levels of the glass in our DFT code, once with HSE06 and twice with dielectric-dependent PBE0, 6 runs (99 atoms): 195 to 486 s each on 16 vCPUs (AMD EPYC, Intel Xeon).", "melt and quench of the insulator on the channel with PET-MAD, 10 runs (244 atoms): 581 to 1,944 s each on 16 vCPUs (AMD EPYC, Intel Xeon).", "r²SCAN relaxation of the stack in our DFT code, 10 runs (244 atoms): 250 to 656 s each on 16 vCPUs (AMD EPYC, Intel Xeon)."]}